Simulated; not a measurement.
{"formula": "Ba3Er4O9", "space_group": "R32", "property": "lattice thermal conductivity", "of": {"temperature_K": 300}, "method": {"name": "the phonons' Boltzmann equation by relaxation times, with three-phonon and isotope scattering, and wave-like tunnelling between branches, on forces from r²SCAN", "program": "Our DFT code and phono3py 4.13, with our own scripts for the force constants", "known_error": "In our tests near 300 K, some in PBEsol, crystals that were too anharmonic for this method or had imaginary modes came out at 0.3 to 4 times the measured value."}, "notes": ["Wavevectors q are in the reciprocal axes of the conventional cell.", "Our tests of these vibrations against measurement had no crystal with a partly filled 4f shell in the core.", "The remaining notes are on the crystal's structure and ground state.", "A measured crystal that otherwise matches it is reported with a distortion to a lower symmetry, which the calculated one lacks.", "Er is calculated as trivalent, with its 4f electrons held in the core, so their moment and levels are left out. Its PAW file is pslibrary's, regenerated with an added f projector that was set by agreement with VASP.", "The gap in r²SCAN is usually too narrow, but the 4f levels that are left out, above all Pr's and Tb's, can really lie inside a wide gap, and make the real one narrower still."], "caution": "Some of these results are doubtful; see the notes after them.", "structure": {"cell": {"a": 6.041, "c": 25.128}, "sites": [["Ba", "3a", 0, 0, 0], ["Ba", "6c", 0, 0, 0.4177], ["Er", "6c", 0, 0, 0.1569], ["Er", "6c", 0, 0, 0.2819], ["O", "9d", 0.5569, 0, 0], ["O", "18f", 0.0132, 0.4536, 0.4438]], "relaxed_in": "r²SCAN", "starting_structure": "a measured one from the Crystallography Open Database"}, "values": {"conductivity_W_per_m_K": null}, "ground_state": {"method": "r²SCAN", "program": "our DFT code", "energy_above_hull_meV_per_atom": 11, "magnetic_order_without_4f_moments": "none"}, "notes_on_the_results": {"notes": ["The conductivity isn't settled, since the fitted force constants give imaginary phonons, among them one of 11i cm⁻¹ at q = (0, 1/2, 1) (in the Brillouin zone of R32), moving the atoms mostly along c, with 94% of its kinetic energy on Ba (86% on Ba1), so the crystal may be unstable at 0 K in this method, though the error from the fit or the k-points can be as large in a soft mode.", "With the imaginary modes simply left out, phono3py gives 1.1 W/(m K) at 300 K, as a mean over directions, with principal values from 1.1 to 1.2. That is by relaxation times and tunnelling, and without four-phonon scattering. It may be far off, and counts as no value. In our test in DFT, five real crystals with modes of up to 110i cm⁻¹ came out at 0.3 to 1.9 times their measured conductivities.", "The 4f levels that are held in the core, which scatter phonons in a real crystal, are left out. An element's sites are numbered in the order in which the structure lists them.", "In its harmonic spectrum, by frozen waves, a mode at Γ or on the zone's boundary is too soft, beside the calculation's noise, to be sure of its frequency or that it's real.", "The remaining notes are on the crystal's structure and ground state.", "The crystal's relaxation began in space group R3 with 16 atoms in the primitive cell, and ended within 0.03 Å of the higher symmetry of space group R32."]}, "run_times": {"this_property": ["Drawing of randomly displaced supercells: 3 s on 4 vCPUs (AMD EPYC).", "Our DFT code, r²SCAN single point, 70 runs: from 10 s (64 atoms, 4 k-points) to 28 s (80 atoms, 2×2×2 k-mesh) on 16 vCPUs (AMD EPYC), summing to 17 min.", "Our DFT code, r²SCAN single point, 20 runs: from 16 s (48 atoms, 4 k-points) to 39 s (80 atoms, 2 k-points) on 4 vCPUs (AMD EPYC), summing to 8.4 min.", "Our DFT code, r²SCAN DFPT permittivity and Born charges with their ground state (16 atoms, 49 k-points, 64-point k-mesh for the field's response in a reduced basis): 2.7 min on 16 vCPUs (AMD EPYC).", "phono3py, harmonic phonons, after a fit of force constants to given forces (16 atoms, 441 q-points): 87 s on 16 vCPUs (AMD EPYC).", "phono3py, phonon Boltzmann transport by relaxation times with three-phonon scattering, after a fit of force constants to given forces (16 atoms, 441 q-points): 2.5 min on 16 vCPUs (Intel Xeon).", "Together these used 6.8 vCPU-hours."]}}